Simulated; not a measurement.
{"formula": "BaMg3", "space_group": "Cmcm", "property": "plasma frequency and Fermi velocity", "method": {"name": "r²SCAN", "program": "The DFT code and BoltzTraP2 26.3.1", "known_error": "In our tests on 28 metals, its plasma frequencies missed the measured ones by 13% in the median and were mostly too high, most of all in the magnets Fe and FeSn, at 1.7 and 2.6 times the measured."}, "notes": ["BoltzTraP2 interpolated the bands from 2502 irreducible k-points. The sums over the Fermi surface are at 300 K, without spin–orbit coupling. The plasma frequency is Drude's, unscreened. All electrons are taken to have one mean free path λ, which isn't calculated. Correlations that make electrons heavier are left out."], "caution": "The crystal's structure or ground state is in some doubt; see the notes after the results.", "values": {"plasma_frequency_eV": 3.36, "rms_fermi_velocity_1e5_m_per_s": 4.7, "resistivity_times_mean_free_path_1e-16_ohm_m2": 21.7, "lowest_plasma_frequency_eV": 3.08, "highest_plasma_frequency_eV": 3.69, "resistivity_times_mean_free_path_along_best_axis_1e-16_ohm_m2": 18.6, "resistivity_times_mean_free_path_along_worst_axis_1e-16_ohm_m2": 25.0}, "structure": {"cell": {"a": 5.299, "b": 11.762, "c": 8.357}, "sites": [["Ba", "4c", 0, 0.0749, 0.25], ["Mg", "4c", 0, 0.7809, 0.25], ["Mg", "8f", 0, 0.3628, 0.0635]], "relaxed_in": "r²SCAN", "starting_structure": "a calculated one from the Alexandria database"}, "ground_state": {"method": "r²SCAN", "program": "dft", "energy_above_hull_meV_per_atom": 71, "magnetic_order": "none"}, "notes_on_the_results": {"notes": ["The plasma frequency is 3.69 eV along c, 3.27 along a and 3.08 along b, with a root mean square of 3.36. On their own k-mesh, these sums have 0.64 states per eV and atom at the Fermi level.", "The resistivity times λ is 18.6 × 10⁻¹⁶ Ω m² along c, 22.5 along a and 25.0 along b, with a harmonic mean of 21.7.", "The remaining notes are on the crystal's structure and ground state.", "Learned potentials relaxed some other structures of this formula and put them higher, and DFT didn't calculate them, so one may still be lower."]}, "run_times": {"this_property": ["r²SCAN single point with band energies (8 atoms, 192 k-points, bands at 66 k-points): 15 s on 4 vCPUs (AMD EPYC).", "r²SCAN single point with band energies, 8 runs (8 atoms, 192 k-points): from 8 s (bands at 168 k-points) to 39 s (bands at 2,502 k-points) on 16 vCPUs (AMD EPYC), summing to 2.0 min.", "BoltzTraP2, band interpolation and Boltzmann transport, 5 runs (8 atoms, 5 bands): from 4 s (66 irreducible k-points) to 37 s (2,502 irreducible k-points) on 4 vCPUs (AMD EPYC), summing to 58 s.", "Together these used 38 vCPU-minutes."]}}